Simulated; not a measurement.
{"series": "On MgF₂(110), one Mg atom takes one Br after another", "what_changes": "their number", "about": "These values are gathered from the members' own records, and the series may have further members that aren't given here. A pair of members is compared in the methods that have both. The methods disagree on it if two put it in opposite orders, each by more than any stated margin, and it's otherwise too close to tell if one is within that margin. Signs are counted likewise. A percentage is null where the mean size is within the margin. Agreement between methods doesn't show that they're right.", "quantities": [{"quantity": "the energy of the whole removal from this site, in eV", "methods_and_checks": ["A model of a step in thermal atomic layer etching. Materials and reagents are varied systematically, so this pair needn't be a known or workable etch. Each value is the energy of its equation's right side less the left, so a large positive one is a very unfavourable step. What isn't in square brackets is a gas. Each gas is the one written molecule, though some would condense or form dimers, as those of Al and Ga do strongly. Plane-wave PAW DFT, with no zero-point terms. Learned potentials proposed the structures, r²SCAN+rVV10 converged them, and any other method is a single point on those. RPBE has no dispersion term, so can put a state that dispersion binds, as it does a large adsorbed molecule, far too high. This sort missed our check against the temperatures at which chlorosilanes and TiCl₄ begin to etch fluoride powders, which tests only an order. Over 17 cases, the energy of an atom's whole removal from one flat face in r²SCAN+rVV10 put 28 of 38 like pairs (74%) in the measured order, where the mark was 75% and chance gives 50%. Those cases rest on seven slabs, and no other ligand or sort of surface was tested. With two or more ligands on the atom, one search alone can miss a far lower form. "], "members": [{"member": "1", "note": "[surface] + HBr → [vacancy] + MgFBr + HF. In r²SCAN+rVV10 the vacancy can heal by 1.0 eV.", "r²SCAN+rVV10": 5.9, "HSE06-D3(BJ)": 5.57, "rev-vdW-DF2": 5.2, "RPBE": 4.1, "ωB97M-V": 5.64}, {"member": "2", "note": "[surface] + 2 HBr → [vacancy] + MgBr₂ + 2 HF. In r²SCAN+rVV10 the vacancy can heal by 1.0 eV.", "r²SCAN+rVV10": 5.6, "HSE06-D3(BJ)": 5.2, "rev-vdW-DF2": 4.99, "RPBE": 3.85, "ωB97M-V": 5.35}], "agreement": {"margin": 0.03, "all methods but RPBE": {"on_each_member's_sign": {"agree": 2, "disagree": 0}, "on_each_pair's_order": {"agree": 1, "disagree": 0}}, "all methods": {"on_each_member's_sign": {"agree": 2, "disagree": 0}, "on_each_pair's_order": {"agree": 1, "disagree": 0}}, "HSE06-D3(BJ) against r²SCAN+rVV10": {"on_each_member's_sign": {"agree": 2, "disagree": 0}, "on_each_pair's_order": {"agree": 1, "disagree": 0}, "mean_difference": -0.365, "mean_absolute_difference_as_percent_of_the_mean_size": 6.3, "mean_absolute_difference_in_changes_between_members_as_percent_of_their_mean_size": 23.3}, "rev-vdW-DF2 against r²SCAN+rVV10": {"on_each_member's_sign": {"agree": 2, "disagree": 0}, "on_each_pair's_order": {"agree": 1, "disagree": 0}, "mean_difference": -0.655, "mean_absolute_difference_as_percent_of_the_mean_size": 11.4, "mean_absolute_difference_in_changes_between_members_as_percent_of_their_mean_size": 30.0}, "ωB97M-V against r²SCAN+rVV10": {"on_each_member's_sign": {"agree": 2, "disagree": 0}, "on_each_pair's_order": {"agree": 1, "disagree": 0}, "mean_difference": -0.255, "mean_absolute_difference_as_percent_of_the_mean_size": 4.4, "mean_absolute_difference_in_changes_between_members_as_percent_of_their_mean_size": 3.3}, "RPBE against r²SCAN+rVV10": {"on_each_member's_sign": {"agree": 2, "disagree": 0}, "on_each_pair's_order": {"agree": 1, "disagree": 0}, "mean_difference": -1.78, "mean_absolute_difference_as_percent_of_the_mean_size": 30.9, "mean_absolute_difference_in_changes_between_members_as_percent_of_their_mean_size": 16.7}}}, {"quantity": "the energy of the whole removal from the bulk crystal, in eV", "methods_and_checks": ["A model of a step in thermal atomic layer etching. Materials and reagents are varied systematically, so this pair needn't be a known or workable etch. Each value is the energy of its equation's right side less the left, so a large positive one is a very unfavourable step. What isn't in square brackets is a gas. Each gas is the one written molecule, though some would condense or form dimers, as those of Al and Ga do strongly. Plane-wave PAW DFT, with no zero-point terms. Learned potentials proposed the structures, r²SCAN+rVV10 converged them, and any other method is a single point on those. RPBE has no dispersion term, so can put a state that dispersion binds, as it does a large adsorbed molecule, far too high. This sort missed our check against the temperatures at which chlorosilanes and TiCl₄ begin to etch fluoride powders, which tests only an order. Over 17 cases, the energy of an atom's whole removal from one flat face in r²SCAN+rVV10 put 28 of 38 like pairs (74%) in the measured order, where the mark was 75% and chance gives 50%. Those cases rest on seven slabs, and no other ligand or sort of surface was tested. With two or more ligands on the atom, one search alone can miss a far lower form. "], "members": [{"member": "1", "note": "[Mg's share of the crystal] + HBr → MgFBr + HF.", "r²SCAN+rVV10": 4.06, "HSE06-D3(BJ)": 3.86, "rev-vdW-DF2": 3.6, "RPBE": 2.77, "ωB97M-V": 3.87}, {"member": "2", "note": "[Mg's share of the crystal] + 2 HBr → MgBr₂ + 2 HF.", "r²SCAN+rVV10": 3.77, "HSE06-D3(BJ)": 3.49, "rev-vdW-DF2": 3.39, "RPBE": 2.52, "ωB97M-V": 3.58}], "agreement": {"margin": 0.03, "all methods but RPBE": {"on_each_member's_sign": {"agree": 2, "disagree": 0}, "on_each_pair's_order": {"agree": 1, "disagree": 0}}, "all methods": {"on_each_member's_sign": {"agree": 2, "disagree": 0}, "on_each_pair's_order": {"agree": 1, "disagree": 0}}, "HSE06-D3(BJ) against r²SCAN+rVV10": {"on_each_member's_sign": {"agree": 2, "disagree": 0}, "on_each_pair's_order": {"agree": 1, "disagree": 0}, "mean_difference": -0.24, "mean_absolute_difference_as_percent_of_the_mean_size": 6.1, "mean_absolute_difference_in_changes_between_members_as_percent_of_their_mean_size": 27.6}, "rev-vdW-DF2 against r²SCAN+rVV10": {"on_each_member's_sign": {"agree": 2, "disagree": 0}, "on_each_pair's_order": {"agree": 1, "disagree": 0}, "mean_difference": -0.42, "mean_absolute_difference_as_percent_of_the_mean_size": 10.7, "mean_absolute_difference_in_changes_between_members_as_percent_of_their_mean_size": 27.6}, "ωB97M-V against r²SCAN+rVV10": {"on_each_member's_sign": {"agree": 2, "disagree": 0}, "on_each_pair's_order": {"agree": 1, "disagree": 0}, "mean_difference": -0.19, "mean_absolute_difference_as_percent_of_the_mean_size": 4.9, "mean_absolute_difference_in_changes_between_members_as_percent_of_their_mean_size": 0.0}, "RPBE against r²SCAN+rVV10": {"on_each_member's_sign": {"agree": 2, "disagree": 0}, "on_each_pair's_order": {"agree": 1, "disagree": 0}, "mean_difference": -1.27, "mean_absolute_difference_as_percent_of_the_mean_size": 32.4, "mean_absolute_difference_in_changes_between_members_as_percent_of_their_mean_size": 13.8}}}, {"quantity": "the energy of the whole removal from this site by that reagent, in eV", "methods_and_checks": ["A model of a step in thermal atomic layer etching. Materials and reagents are varied systematically, so this pair needn't be a known or workable etch. Each value is the energy of its equation's right side less the left, so a large positive one is a very unfavourable step. What isn't in square brackets is a gas. Each gas is the one written molecule, though some would condense or form dimers, as those of Al and Ga do strongly. Plane-wave PAW DFT, with no zero-point terms. Learned potentials proposed the structures, r²SCAN+rVV10 converged them, and any other method is a single point on those. RPBE has no dispersion term, so can put a state that dispersion binds, as it does a large adsorbed molecule, far too high. This sort missed our check against the temperatures at which chlorosilanes and TiCl₄ begin to etch fluoride powders, which tests only an order. Over 17 cases, the energy of an atom's whole removal from one flat face in r²SCAN+rVV10 put 28 of 38 like pairs (74%) in the measured order, where the mark was 75% and chance gives 50%. Those cases rest on seven slabs, and no other ligand or sort of surface was tested. With two or more ligands on the atom, one search alone can miss a far lower form. "], "members": [{"member": "1", "note": "[surface] + SiBr₄ → [vacancy] + MgFBr + SiFBr₃. In r²SCAN+rVV10 the vacancy can heal by 1.0 eV.", "r²SCAN+rVV10": 5.35, "HSE06-D3(BJ)": 5.17, "rev-vdW-DF2": 4.72, "RPBE": 3.65, "ωB97M-V": 5.11}, {"member": "2", "note": "[surface] + 2 SiBr₄ → [vacancy] + MgBr₂ + 2 SiFBr₃. In r²SCAN+rVV10 the vacancy can heal by 1.0 eV.", "r²SCAN+rVV10": 4.51, "HSE06-D3(BJ)": 4.4, "rev-vdW-DF2": 4.03, "RPBE": 2.94, "ωB97M-V": 4.28}], "agreement": {"margin": 0.03, "all methods but RPBE": {"on_each_member's_sign": {"agree": 2, "disagree": 0}, "on_each_pair's_order": {"agree": 1, "disagree": 0}}, "all methods": {"on_each_member's_sign": {"agree": 2, "disagree": 0}, "on_each_pair's_order": {"agree": 1, "disagree": 0}}, "HSE06-D3(BJ) against r²SCAN+rVV10": {"on_each_member's_sign": {"agree": 2, "disagree": 0}, "on_each_pair's_order": {"agree": 1, "disagree": 0}, "mean_difference": -0.145, "mean_absolute_difference_as_percent_of_the_mean_size": 2.9, "mean_absolute_difference_in_changes_between_members_as_percent_of_their_mean_size": 8.3}, "rev-vdW-DF2 against r²SCAN+rVV10": {"on_each_member's_sign": {"agree": 2, "disagree": 0}, "on_each_pair's_order": {"agree": 1, "disagree": 0}, "mean_difference": -0.555, "mean_absolute_difference_as_percent_of_the_mean_size": 11.3, "mean_absolute_difference_in_changes_between_members_as_percent_of_their_mean_size": 17.9}, "ωB97M-V against r²SCAN+rVV10": {"on_each_member's_sign": {"agree": 2, "disagree": 0}, "on_each_pair's_order": {"agree": 1, "disagree": 0}, "mean_difference": -0.235, "mean_absolute_difference_as_percent_of_the_mean_size": 4.8, "mean_absolute_difference_in_changes_between_members_as_percent_of_their_mean_size": 1.2}, "RPBE against r²SCAN+rVV10": {"on_each_member's_sign": {"agree": 2, "disagree": 0}, "on_each_pair's_order": {"agree": 1, "disagree": 0}, "mean_difference": -1.63, "mean_absolute_difference_as_percent_of_the_mean_size": 33.2, "mean_absolute_difference_in_changes_between_members_as_percent_of_their_mean_size": 15.5}}}]}